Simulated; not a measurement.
{"formula": "Ti5Ru6Al", "space_group": "Immm", "property": "plasma frequency and Fermi velocity", "method": {"name": "r²SCAN", "program": "The DFT code and BoltzTraP2 26.3.1", "known_error": "In our tests on 28 metals, its plasma frequencies missed the measured ones by 13% in the median and were mostly too high, most of all in the magnets Fe and FeSn, at 1.7 and 2.6 times the measured."}, "notes": ["BoltzTraP2 interpolated the bands from 484 irreducible k-points. The sums over the Fermi surface are at 300 K, without spin–orbit coupling. The plasma frequency is Drude's, unscreened. All electrons are taken to have one mean free path λ, which isn't calculated. Correlations that make electrons heavier are left out."], "values": {"plasma_frequency_eV": 3.7, "rms_fermi_velocity_1e5_m_per_s": 5.85, "resistivity_times_mean_free_path_1e-16_ohm_m2": 22.1, "lowest_plasma_frequency_eV": 3.43, "highest_plasma_frequency_eV": 4.01, "resistivity_times_mean_free_path_along_best_axis_1e-16_ohm_m2": 18.9, "resistivity_times_mean_free_path_along_worst_axis_1e-16_ohm_m2": 25.7}, "structure": {"cell": {"a": 4.316, "b": 6.112, "c": 12.942}, "sites": [["Ti", "2a", 0, 0, 0], ["Ti", "4i", 0, 0, 0.3386], ["Ti", "4j", 0.5, 0, 0.1679], ["Ru", "4h", 0, 0.2531, 0.5], ["Ru", "8l", 0, 0.2488, 0.1677], ["Al", "2d", 0.5, 0, 0.5]], "relaxed_in": "r²SCAN", "starting_structure": "a calculated one from the Alexandria database"}, "ground_state": {"method": "r²SCAN", "program": "dft", "energy_above_hull_meV_per_atom": 0, "magnetic_order": "none"}, "notes_on_the_results": {"notes": ["The plasma frequency is 4.01 eV along b, 3.64 along a and 3.43 along c, with a root mean square of 3.70. On their own k-mesh, these sums have 0.22 states per eV and atom at the Fermi level.", "The resistivity times λ is 18.9 × 10⁻¹⁶ Ω m² along b, 22.6 along a and 25.7 along c, with a harmonic mean of 22.1."]}, "run_times": {"this_property": ["r²SCAN single point with band energies, 5 runs (12 atoms, 243 k-points): from 10 s (bands at 93 k-points) to 20 s (bands at 320 k-points) on 16 vCPUs (AMD EPYC), summing to 83 s.", "BoltzTraP2, band interpolation and Boltzmann transport, 3 runs (12 atoms): from 4 s (6 bands, 93 irreducible k-points) to 7 s (7 bands, 484 irreducible k-points) on 4 vCPUs (AMD EPYC), summing to 17 s.", "Together these used 23 vCPU-minutes."]}}